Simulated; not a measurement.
{"formula": "MnS", "space_group": "Fm-3m", "property": "the thermal expansion, the Grüneisen parameter, and the volume and bulk modulus when warm", "method": {"name": "quasi-harmonic phonons, starting from the crystal as relaxed in r²SCAN", "program": "The DFT code; the learned potential PET-OMat", "settings": {"functional": "r2SCAN", "axes": false}, "run_in": "r²SCAN", "by_quantity": ["bulk modulus: r²SCAN, Reuss's bound at 300 K", "Grüneisen parameter, linear thermal expansion: r²SCAN, quasi-harmonic to first order, at 300 K", "heat capacity: r²SCAN, quasi-harmonic to first order, at constant pressure, with the electrons' part, if any, at 300 K", "mean linear thermal expansion: r²SCAN, quasi-harmonic to first order"], "in_general": "Phonons at a few wavevectors are calculated with the crystal pulled and pushed, after relaxing it in the chosen functional. Grüneisen's relation gives the expansion, at the volume of 0 K. Further anharmonicity and magnetic disorder are left out. For 50 simple crystals at 300 K, PBEsol and r²SCAN were typically 5–10% off measurement, and one time in ten a quarter off (Adachi, 2009; Corruccini and Gniewek, 1961; others). The DFT code gives the forces and stresses. Our own scripts take the compliance and the phonons by finite differences, and sum over the modes. Learned potentials, on structures that they relaxed, usually guide the choice of wavevectors and swelling.", "caveats": ["Learned potentials only chose its wavevectors and screened its stability.", "Here the full approximation takes each frequency as a straight line in the strain. In our test on seven cubic crystals, a fifth to a third of its rise over the first-order value came from that simplification.", "This first-order formula was chosen here over the full quasi-harmonic one because it matched measured expansions better, and this crystal may have been among those compared."]}, "notes": ["Thermal expansion, quasi-harmonic to first order, in the DFT code with r²SCAN. The phonons are frozen waves at 7 special wavevectors, in supercells of up to 16 atoms, with the crystal pulled and pushed by up to 0.8%. The wavevectors were chosen by the learned potential PET-OMat, which gives 15.9 × 10⁻⁶/K for the mean coefficient, on a structure that the potential relaxed and DFT didn't. In our tests such a set typically missed a denser one's mean coefficient by 1%, and one time in ten by 4%."], "values": {"mean_linear_thermal_expansion_at_300_K_by_r²SCAN_in_10⁻⁶/K": 14.6, "mean_linear_thermal_expansion_from_300_to_1000_K_by_r²SCAN_in_10⁻⁶/K": 15.3, "mean_Grüneisen_parameter_at_300_K_by_r²SCAN": 1.61, "thermal_pressure_coefficient_at_300_K_by_r²SCAN_in_MPa/K": 3.59, "Reuss_bulk_modulus_at_300_K_by_r²SCAN_in_GPa": "79.9 (and 83.8 at 0 K without vibrations)", "heat_capacity_at_constant_pressure_at_300_K_by_r²SCAN_in_J/(K·mol_of_atoms)": 23.9, "volume_at_300_K_with_vibrations_by_r²SCAN_in_Å³_per_atom": "17.52 (and 17.26 without them)", "mean_linear_thermal_expansion_at_300_K_in_the_full_quasi-harmonic_approximation_by_r²SCAN_in_10⁻⁶/K": 15.7, "share_of_the_positive_part_of_the_expansion_at_300_K_that_modes_with_a_negative_Grüneisen_parameter_cancel_by_r²SCAN_in_%": 0}, "structure": {"cell": {"a": 5.169}, "sites": [["Mn", "4a", 0, 0, 0], ["S", "4b", 0.5, 0.5, 0.5]], "relaxed_in": "r²SCAN", "starting_structure": "a measured one from the Crystallography Open Database"}, "notes_on_the_results": {"notes": ["At 300 K the mean linear coefficient is 14.6 × 10⁻⁶/K. The mean coefficient is 9.2 at 100 K, 13.4 at 200 K, 15.0 at 400 K, 15.2 at 500 K, 15.4 at 700 K and 15.5 at 1000 K, and averages 15.3 from 300 to 1000 K. By 1300 K its mean length has changed by over 1.7%, beyond which this first-order theory isn't trusted. At face value, and if the crystal stays solid, it gives 15.5 at 1300 K. The modes and the stiffness are kept as at 0 K, so a real crystal's coefficient usually rises further when hot.", "At 300 K the coefficient is the mean Grüneisen parameter, 1.61, times the heat capacity, 2.24 J/(K cm³), over three times the bulk modulus, 82.2 GPa by Reuss's bound, all at the volume that zero-point motion gives at 0 K. The first two multiply to the thermal pressure coefficient, by which the pressure rises at fixed volume: 3.59 MPa/K. The full quasi-harmonic approximation, which lets the crystal soften as it swells, gives 15.7 × 10⁻⁶/K, and in insulators tends to overshoot. Here the full approximation takes each frequency as a straight line in the strain. In our test on seven cubic crystals, a fifth to a third of its rise over the first-order value came from that simplification.", "The lowest third of the modes, at 98 cm⁻¹ on average and with 90% of their kinetic energy on Mn, have a Grüneisen parameter of 1.22, and add 3.9 × 10⁻⁶/K to the mean coefficient. For the middle third (171 cm⁻¹, 52% on Mn) those are 1.91 and 5.8, and for the highest (252 cm⁻¹, 92% on S) 1.71 and 4.9. In our test, a finer set of wavevectors typically moved such a parameter by under 0.1, but by up to 0.4, and a frequency by up to 6%. No mode at these wavevectors has a negative Grüneisen parameter.", "Zero-point motion changes the static crystal's volume by +0.61%, and warming to 300 K by a further +0.89%, which makes 17.52 Å³ per atom. That takes the bulk modulus from the static crystal's 83.8 GPa to 79.9. The heat capacity at 300 K is 23.4 J/(K·mol of atoms) at constant volume, and 23.9 at constant pressure.", "The calculated modes' frequencies follow, in cm⁻¹ at the volume of 0 K, with each one's Grüneisen parameter under an even pressure in brackets. At q = (1/4, 1/4, 1/4), which stands for 12.5% of the zone: 82 (2.07), 84 (2.10), 150 (0.92), 165 (3.14), 185 (2.97), 296 (0.94). At q = (1/2, 1/2, 0), which stands for 12.5% of the zone: 97 (0.78), 116 (2.25), 173 (2.71), 180 (1.25), 233 (2.16), 276 (1.07). At q = (3/4, 1/4, 1/4), which stands for 25.0% of the zone: 93 (0.99), 114 (1.52), 159 (0.68), 207 (2.54), 222 (2.17), 280 (1.38). At q = (1/2, 0, 0), which stands for 12.5% of the zone: 72 (0.41), 74 (0.07), 150 (2.14), 188 (2.69), 213 (2.66), 263 (0.90). At W, which stands for 12.5% of the zone: 89 (0.05), 118 (0.89), 141 (1.56), 226 (1.61), 254 (1.89), 258 (1.96). At q = (1/2, 1/2, 0), which stands for 12.5% of the zone: 97 (0.63), 113 (2.42), 165 (2.78), 172 (1.13), 232 (2.13), 276 (1.11). At q = (3/4, 1/4, 1/4), which stands for 12.5% of the zone: 95 (1.25), 119 (1.62), 147 (0.36), 189 (2.56), 218 (2.15), 284 (1.44). Here q is in the reciprocal axes of the conventional cell.", "In DFT the crystal is stable at the wavevectors that were calculated, near the volume that zero-point motion gives it, and hasn't been tested elsewhere. It is stable throughout the zone in the learned potential PET-OMat, on a structure that the potential relaxed and DFT didn't. Left out are defects, melting and other changes of phase, and any anharmonicity beyond the modes' shift with strain. The spins keep their order at 0 K, so what its loss does to the volume, which makes Invar and other magnets shrink, is left out too."], "on_the_method": {"caveats": ["The wavevectors were chosen by the learned potential PET-OMat, which gives 15.9 × 10⁻⁶/K for the mean coefficient, on a structure that the potential relaxed and DFT didn't. In our tests such a set typically missed a denser one's mean coefficient by 1%, and one time in ten by 4%.", "For the middle third (171 cm⁻¹, 52% on Mn) those are 1.91 and 5.8, and for the highest (252 cm⁻¹, 92% on S) 1.71 and 4.9. In our test, a finer set of wavevectors typically moved such a parameter by under 0.1, but by up to 0.4, and a frequency by up to 6%."]}}, "run_times": {"this_calculation": ["The learned potential PET-OMat, relaxation, and quasi-harmonic phonons in supercells (2-atom unit cell): 26 s on 4 vCPUs (Intel Xeon).", "r²SCAN single point, 8 runs (4 atoms, 432 k-points, spin-polarised): 8 to 16 s each on 4 vCPUs, summing to 93 s.", "r²SCAN single point, 30 runs (16 atoms, spin-polarised): from 19 s (72 k-points) to 61 s (80 k-points) on 16 vCPUs, summing to 17 min.", "Together these used 4.6 vCPU-hours."]}}